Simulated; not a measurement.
{"formula": "Ni3Cu", "space_group": "Pmmm", "property": "optical response and colour of a metal", "method": {"name": "r²SCAN", "program": "dft", "known_error": "In our tests on 21 metals, its reflectance near 633 nm missed the measured one by 4 percentage points in the median, but by 19 to 28 in copper, TiN and AuAl₂, and in an earlier test by 38 in VN."}, "notes": ["The spectrum is that of independent particles, without local fields or spin–orbit coupling. The free electrons' damping isn't calculated, but taken as 0.1 eV. The transitions between bands are smeared by 0.1 eV, and their lifetimes, which would smooth peaks and dips, are left out.", "A reflectance is a flat surface's at normal incidence, and the colour is that of its mirror reflection in daylight. They and ε are means over polarisations. The film is free-standing and has that mean ε, and the sunlight is AM1.5G. The sphere is far smaller than the wavelength, and a value for a range is a mean over photon energy.", "r²SCAN puts the filled d bands of Cu too high, so any transitions from them begin too low, in a true metal by some tenths of an eV. These are the figures of the magnetic order that is given, and can change much with that order. The plasma energy and colour can be far off if the moments are false.", "The lowest plasmon is taken as the first energy at which ε₁ rises through zero with an ε₂ under 2, or under 5 if that zero is sharp. The strongest peak of energy loss can lie far higher.", "The remaining notes are on the crystal's structure and ground state.", "r²SCAN can give a metal moments that are too large, or that the real one lacks, and can choose the wrong order."], "caution": "The crystal's structure or ground state is in some doubt; see the notes after the results.", "values": {"unscreened_plasma_energy_of_free_electrons_eV": 6.34, "least_unscreened_plasma_energy_over_polarisations_eV": 6.2, "polarisation_of_plasmon_and_onset": "none, as they are those of the mean ε", "lowest_plasmon_eV": 4.94, "interband_onset_eV": null, "width_of_clear_window_above_plasmon_eV": 0.0, "reflectance_percent": {"450 nm": 64, "550 nm": 64, "633 nm": 69, "650 nm": 71}, "permittivity_at_633_nm": {"ε1": -13, "ε2": 17}, "interband_ε2": {"0.5 eV": 93, "0.75 eV": 55, "1 eV": 36, "1.25 eV": 30, "1.5 eV": 26, "2 eV": 16, "3 eV": 9.8, "5 eV": 4.1}, "plasmonic_quality_−ε1/ε2_at_633_nm": 0.79, "colour_CIELAB": {"L*": 84, "a*": 2, "b*": 1, "C*": 3}, "sunlight_absorbed_by_an_opaque_piece_percent": 27, "daylight_through_a_10_nm_film_percent": 24, "width_of_hyperbolic_range_eV": 0.0, "absorption_of_a_small_sphere_in_water_um2_per_um3": {"400 to 700 nm": 17, "700 to 1350 nm": 3.4}, "mean_interband_ε2_from_800_to_2500_nm": 44}, "structure": {"cell": {"a": 2.476, "b": 3.488, "c": 4.965}, "sites": [["Ni", "1a", 0, 0, 0], ["Ni", "2t", 0.5, 0.5, 0.2452], ["Cu", "1c", 0, 0, 0.5]], "relaxed_in": "r²SCAN", "starting_structure": "a calculated one from the Alexandria database"}, "ground_state": {"method": "r²SCAN", "program": "dft", "energy_above_hull_meV_per_atom": 44, "magnetic_order": "ferromagnetic"}, "notes_on_the_results": {"notes": ["The free electrons' plasma energy is 6.34 eV (6.6 along a, 6.2 along b and 6.2 along c). With the transitions between bands, the lowest plasmon lies at 4.94 eV, where the mean ε₁ rises through zero and ε₂, with the free electrons' part, is 3.9. With such a loss a zero counts only if its width is under a fifth of its energy, and this one's width is 0.89 eV. By axis, the lowest plasmons are: 4.95 eV along a, 4.94 eV along b and 4.92 eV along c.", "Up to 8 eV, the mean ε₂ of the transitions between bands has a local peak of 7.5 at 5.8 eV. It is already over 1 at 0.3 eV, the lowest energy that is looked at, so no onset is given. It is over 1 at the plasmon, so no clear window, in which it would stay under 1, opens there.", "At 633 nm, depending on the polarisation, it reflects 68% along a, 70% along b and 71% along c, a contrast of 4 points by the unrounded values.", "Between 0.5 and 5 eV, a small sphere of it in water absorbs with its most prominent peak at 4.59 eV, where its cross-section for each volume is 102 μm² per μm³ and ε is −2.1 + 4.2i for the polarisation that absorbs most. The sphere's plasmon needs ε₁ near −3.5 and a small ε₂.", "From 5.26 eV to 5.46 eV, ε₁ is negative for one polarisation and positive for another, and that is the widest of several such stretches. But to count as hyperbolic it has to be larger in size than ε₂ in both, and no such range is 0.05 eV wide. Within that stretch it comes nearest at 5.29 eV, where ε is −0.29 + 6.3i along a, 0.30 + 6.1i along b and −0.11 + 6.6i along c.", "The remaining notes are on the crystal's structure and ground state.", "Another structure of this formula, one from Alexandria in space group R-3m, lies 18 meV per atom below the crystal."]}, "run_times": {"this_property": ["r²SCAN single point with independent-particle optics (4 atoms, 4,800 k-points, 30 empty bands, spin-polarised): 7.1 min on 16 vCPUs (AMD EPYC)."]}}